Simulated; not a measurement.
{"formula": "Sr2FeAuO6", "space_group": "C2/m", "property": "band gap and magnetic moments under pressure", "method": {"name": "r²SCAN+U (U = 2.5 eV on Fe), from cells of slightly less and more volume with the shape and atoms relaxed, at 0 K", "program": "dft", "known_error": "In our tests of r²SCAN on nine mostly stiff crystals without moments, the gap's dE/d ln V was on average 1.0 eV from the measured one and its dE/dP 7 meV per GPa, though a soft crystal's error per GPa can be many times that, and those tests say nothing of a magnet's slopes."}, "notes": ["The slopes leave out spin–orbit coupling, which can change them.", "The remaining notes are on the crystal's structure and ground state.", "In our tests on oxides, the gap in r²SCAN with a U missed measured ones by 0.5 eV on average, and was about as often too wide as too narrow.", "r²SCAN+U can choose the wrong magnetic order, or give one to a crystal that really has none."], "structure": {"cell": {"a": 9.668, "b": 5.559, "c": 5.653, "beta": 125.79}, "sites": [["Sr", "4i", 0.2501, 0, 0.7536], ["Fe", "2a", 0, 0, 0], ["Au", "2d", 0, 0.5, 0.5], ["O", "4i", 0.2474, 0, 0.3094], ["O", "8j", 0.0341, 0.2484, 0.7862]], "relaxed_in": "r²SCAN+U (U = 2.5 eV on Fe)", "starting_structure": "a calculated one from the Alexandria database"}, "values": {"gap_slope_with_pressure_meV_per_GPa": null, "gap_slope_with_log_volume_eV": null, "least_direct_gap_slope_with_log_volume_eV": null, "log_moment_slope_with_log_volume": null, "hydrostatic_bulk_modulus_GPa": null}, "ground_state": {"method": "r²SCAN+U", "program": "dft", "energy_above_hull_meV_per_atom": 73, "band_gap_eV": 0.99, "band_gap_with_spin_orbit_eV": 1.03, "magnetic_order": "antiferromagnetic"}, "notes_on_the_results": {"notes": ["Under pressure the cell has a strain that costs next to nothing, so no slope is given.", "The remaining notes are on the crystal's structure and ground state.", "The crystal's relaxation began in space group R-3 with 10 atoms in the primitive cell, and didn't keep that symmetry."]}, "run_times": {"this_property": ["r²SCAN+U relaxation in a fixed cell, 7 runs (20 atoms, 168 k-points, spin-polarised): from 22 s (1 step) to 78 s (4 steps) on 16 vCPUs (AMD EPYC), summing to 7.9 min."]}}